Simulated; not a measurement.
{"formula": "TiCrGe", "space_group": "Pnma", "property": "magnetic moments under pressure", "method": {"name": "r²SCAN, from cells of slightly less and more volume with the shape and atoms relaxed, at 0 K", "program": "dft", "known_error": "In our tests of r²SCAN on three strongly magnetic metals, the net moment's fall with pressure was within 12% of the measured one in two of them, but three times too small in YFe₂, and in 29 crystals whose d ln m/d ln V was 1 or more, another meta-GGA found no magnetic order in half, and typically differed by a factor of two in the rest."}, "notes": ["r²SCAN can give V, Cr or Mn moments that are too large, or that the real metal lacks, and may then make it far too soft. In one test, on ten metals in which a third or more of the atoms were of those elements and had at least 1 μB, three bulk moduli were 24 to 43% below the measured ones, and the rest within 18%.", "The remaining notes are on the crystal's structure and ground state.", "r²SCAN puts the magnetic metals Cr, Fe and Co too low in energy beside many of their compounds, so one that has been made can seem unstable, most of all where that element is among its competing phases.", "r²SCAN can give a metal moments that are too large, or that the real one lacks, and can choose the wrong order.", "r²SCAN's large moments on Cr made several metals' volumes over 5% too large in our tests."], "values": {"log_moment_slope_with_log_volume": 1.91, "hydrostatic_bulk_modulus_GPa": 114}, "structure": {"cell": {"a": 6.527, "b": 3.566, "c": 7.83}, "sites": [["Ti", "4c", 0.0415, 0.25, 0.1697], ["Cr", "4c", 0.1288, 0.25, 0.5589], ["Ge", "4c", 0.2494, 0.25, 0.8611]], "relaxed_in": "r²SCAN", "starting_structure": "a calculated one from the Open Quantum Materials Database"}, "ground_state": {"method": "r²SCAN", "program": "dft", "energy_above_hull_meV_per_atom": 5, "magnetic_order": "antiferromagnetic"}, "notes_on_the_results": {"notes": ["With 2% less and more volume (steps of 0.02 in ln V), and the shape and atoms relaxed, in the same magnetic order, the pressure changes by +2.36 and −2.19 GPa, which is a bulk modulus of 114 GPa. Each 1% of volume changes a by 0.25%, b by 0.50% and c by 0.25%.", "The integral of the spin density's size, which is 1.24 μB per atom, changes by −3.90% when squeezed and by +3.74% when stretched, so d ln m/d ln V is 1.91."]}, "run_times": {"this_property": ["r²SCAN relaxation in a fixed cell, 8 runs (12 atoms, 480 k-points, spin-polarised): from 66 s (3 steps) to 3.0 min (4 steps) on 16 vCPUs (Intel Xeon), summing to 14 min."]}}